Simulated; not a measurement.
{"series": "The resistance that guests add to the Σ5 (210)[001] symmetric tilt boundary of Rh (fcc)", "what_changes": "the guest", "about": "These values are gathered from the members' own records, and the series may have further members that aren't given here. A pair of members is compared in the methods that have both. The methods disagree on it if two put it in opposite orders, each by more than any stated margin, and it's otherwise too close to tell if one is within that margin. Signs are counted likewise. A percentage is null where the mean size is within the margin. Agreement between methods doesn't show that they're right.", "quantities": [{"quantity": "the added specific resistance at 1.24 guests per nm², in fΩ m²", "methods_and_checks": [{"for": ["Ag", "Al", "B", "C", "Cl", "Cu", "F", "H", "Mg", "Mo", "N", "O", "P", "Ru", "S", "Sc", "Si", "Sn", "Ta", "Ti", "W", "Zn"], "about": "Landauer transmission from plane-wave DFT, in r²SCAN, PBEsol and LAK (the meta-GGA of Lebeda, Aschebrock and Kümmel), across one flat, ordered boundary that r²SCAN relaxed from potentials' proposals. The resistance leaves out the perfect crystals' ballistic one. We found no usable measurement of what a known amount of an impurity adds to a boundary's resistance. On elemental metals' clean boundaries this method missed its lab check, as in earlier studies, since real polycrystals resisted up to several times as much. The guests are an ordered array, relaxed from the lowest site that a dilute search found."}, {"for": ["Co", "Mn", "Ni"], "about": "The resistance leaves out the perfect crystals' ballistic one. We found no usable measurement of what a known amount of an impurity adds to a boundary's resistance. On elemental metals' clean boundaries this method missed its lab check, as in earlier studies, since real polycrystals resisted up to several times as much. The guests are an ordered array, relaxed from the lowest site that a dilute search found."}], "members": [{"member": "Ag", "note": "The clean boundary has 0.309 fΩ m² in r²SCAN. In r²SCAN and PBEsol and LAK this cell or the clean one lacks the second, refined self-consistent run, so their difference is less sure. In the transmission's longer slab r²SCAN leaves a force of 0.10 eV/Å on a relaxed atom.", "r²SCAN": 0.043, "PBEsol": 0.04, "LAK": 0.046}, {"member": "Al", "note": "The clean boundary has 0.309 fΩ m² in r²SCAN. In r²SCAN and PBEsol and LAK this cell or the clean one lacks the second, refined self-consistent run, so their difference is less sure. In the transmission's longer slab r²SCAN leaves a force of 0.10 eV/Å on a relaxed atom.", "r²SCAN": 0.074, "PBEsol": 0.074, "LAK": 0.072}, {"member": "B", "note": "The clean boundary has 0.309 fΩ m² in r²SCAN. In r²SCAN and PBEsol and LAK this cell or the clean one lacks the second, refined self-consistent run, so their difference is less sure. In the transmission's longer slab r²SCAN leaves a force of 0.10 eV/Å on a relaxed atom.", "r²SCAN": 0.012, "PBEsol": 0.011, "LAK": 0.012}, {"member": "C", "note": "The clean boundary has 0.309 fΩ m² in r²SCAN. In r²SCAN and LAK this cell or the clean one lacks the second, refined self-consistent run, so their difference is less sure. In the transmission's longer slab r²SCAN leaves a force of 0.10 eV/Å on a relaxed atom.", "r²SCAN": 0.022, "PBEsol": 0.02, "LAK": 0.023}, {"member": "Cl", "note": "The clean boundary has 0.309 fΩ m² in r²SCAN. In r²SCAN and PBEsol and LAK this cell or the clean one lacks the second, refined self-consistent run, so their difference is less sure. In the transmission's longer slab r²SCAN leaves a force of 0.10 eV/Å on a relaxed atom.", "r²SCAN": 0.074, "PBEsol": 0.072, "LAK": 0.077}, {"member": "Co", "r²SCAN": 0.043, "PBEsol": 0.029, "LDA": 0.025}, {"member": "Cu", "note": "The clean boundary has 0.309 fΩ m² in r²SCAN. In r²SCAN and PBEsol and LAK this cell or the clean one lacks the second, refined self-consistent run, so their difference is less sure. In the transmission's longer slab r²SCAN leaves a force of 0.11 eV/Å on a relaxed atom.", "r²SCAN": 0.045, "PBEsol": 0.045, "LAK": 0.043}, {"member": "F", "note": "The clean boundary has 0.309 fΩ m² in r²SCAN. In r²SCAN and PBEsol and LAK this cell or the clean one lacks the second, refined self-consistent run, so their difference is less sure. In the transmission's longer slab r²SCAN leaves a force of 0.10 eV/Å on a relaxed atom.", "r²SCAN": 0.037, "PBEsol": 0.033, "LAK": 0.042}, {"member": "H", "note": "The clean boundary has 0.309 fΩ m² in r²SCAN. In r²SCAN and PBEsol and LAK this cell or the clean one lacks the second, refined self-consistent run, so their difference is less sure. In the transmission's longer slab r²SCAN leaves a force of 0.10 eV/Å on a relaxed atom.", "r²SCAN": -0.001, "PBEsol": -0.002, "LAK": 0.0}, {"member": "Mg", "note": "The clean boundary has 0.309 fΩ m² in r²SCAN. In r²SCAN and PBEsol and LAK this cell or the clean one lacks the second, refined self-consistent run, so their difference is less sure. In the transmission's longer slab r²SCAN leaves a force of 0.10 eV/Å on a relaxed atom.", "r²SCAN": 0.065, "PBEsol": 0.061, "LAK": 0.067}, {"member": "Mn", "r²SCAN": 0.051, "PBEsol": 0.04, "LDA": 0.037}, {"member": "Mo", "note": "The clean boundary has 0.309 fΩ m² in r²SCAN. In r²SCAN and PBEsol and LAK this cell or the clean one lacks the second, refined self-consistent run, so their difference is less sure. In the transmission's longer slab r²SCAN leaves a force of 0.10 eV/Å on a relaxed atom.", "r²SCAN": 0.049, "PBEsol": 0.047, "LAK": 0.05}, {"member": "N", "note": "The clean boundary has 0.309 fΩ m² in r²SCAN. In r²SCAN and PBEsol and LAK this cell or the clean one lacks the second, refined self-consistent run, so their difference is less sure. In the transmission's longer slab r²SCAN leaves a force of 0.10 eV/Å on a relaxed atom.", "r²SCAN": 0.031, "PBEsol": 0.029, "LAK": 0.033}, {"member": "Ni", "r²SCAN": 0.039, "PBEsol": 0.031, "LDA": 0.031}, {"member": "O", "note": "The clean boundary has 0.309 fΩ m² in r²SCAN. In r²SCAN and PBEsol and LAK this cell or the clean one lacks the second, refined self-consistent run, so their difference is less sure. In the transmission's longer slab r²SCAN leaves a force of 0.10 eV/Å on a relaxed atom.", "r²SCAN": 0.027, "PBEsol": 0.021, "LAK": 0.033}, {"member": "P", "note": "The clean boundary has 0.309 fΩ m² in r²SCAN. In r²SCAN and PBEsol and LAK this cell or the clean one lacks the second, refined self-consistent run, so their difference is less sure. In the transmission's longer slab r²SCAN leaves a force of 0.10 eV/Å on a relaxed atom.", "r²SCAN": 0.016, "PBEsol": 0.012, "LAK": 0.02}, {"member": "Ru", "note": "The clean boundary has 0.309 fΩ m² in r²SCAN. In r²SCAN and PBEsol and LAK this cell or the clean one lacks the second, refined self-consistent run, so their difference is less sure. In the transmission's longer slab r²SCAN leaves a force of 0.10 eV/Å on a relaxed atom.", "r²SCAN": 0.026, "PBEsol": 0.024, "LAK": 0.026}, {"member": "S", "note": "The clean boundary has 0.309 fΩ m² in r²SCAN. In r²SCAN and PBEsol and LAK this cell or the clean one lacks the second, refined self-consistent run, so their difference is less sure.", "r²SCAN": 0.04, "PBEsol": 0.037, "LAK": 0.042}, {"member": "Sc", "note": "The clean boundary has 0.309 fΩ m² in r²SCAN. In r²SCAN and PBEsol and LAK this cell or the clean one lacks the second, refined self-consistent run, so their difference is less sure. In the transmission's longer slab r²SCAN leaves a force of 0.10 eV/Å on a relaxed atom.", "r²SCAN": 0.064, "PBEsol": 0.06, "LAK": 0.067}, {"member": "Si", "note": "The clean boundary has 0.309 fΩ m² in r²SCAN. In r²SCAN and PBEsol and LAK this cell or the clean one lacks the second, refined self-consistent run, so their difference is less sure. In the transmission's longer slab r²SCAN leaves a force of 0.11 eV/Å on a relaxed atom.", "r²SCAN": 0.083, "PBEsol": 0.083, "LAK": 0.082}, {"member": "Sn", "note": "The clean boundary has 0.309 fΩ m² in r²SCAN. In r²SCAN and PBEsol and LAK this cell or the clean one lacks the second, refined self-consistent run, so their difference is less sure. In the transmission's longer slab r²SCAN leaves a force of 0.10 eV/Å on a relaxed atom.", "r²SCAN": 0.065, "PBEsol": 0.061, "LAK": 0.068}, {"member": "Ta", "note": "The clean boundary has 0.309 fΩ m² in r²SCAN. In r²SCAN and PBEsol and LAK this cell or the clean one lacks the second, refined self-consistent run, so their difference is less sure. In the transmission's longer slab r²SCAN leaves a force of 0.11 eV/Å on a relaxed atom.", "r²SCAN": 0.06, "PBEsol": 0.058, "LAK": 0.06}, {"member": "Ti", "note": "The clean boundary has 0.309 fΩ m² in r²SCAN. In r²SCAN and PBEsol and LAK this cell or the clean one lacks the second, refined self-consistent run, so their difference is less sure. In the transmission's longer slab r²SCAN leaves a force of 0.11 eV/Å on a relaxed atom.", "r²SCAN": 0.06, "PBEsol": 0.06, "LAK": 0.059}, {"member": "W", "note": "The clean boundary has 0.309 fΩ m² in r²SCAN. In r²SCAN and PBEsol and LAK this cell or the clean one lacks the second, refined self-consistent run, so their difference is less sure. In the transmission's longer slab r²SCAN leaves a force of 0.11 eV/Å on a relaxed atom.", "r²SCAN": 0.053, "PBEsol": 0.052, "LAK": 0.054}, {"member": "Zn", "note": "The clean boundary has 0.309 fΩ m² in r²SCAN. In r²SCAN and PBEsol and LAK this cell or the clean one lacks the second, refined self-consistent run, so their difference is less sure. In the transmission's longer slab r²SCAN leaves a force of 0.10 eV/Å on a relaxed atom.", "r²SCAN": 0.069, "PBEsol": 0.069, "LAK": 0.067}], "agreement": {"margin": 0.0093, "PBEsol against r²SCAN": {"on_each_member's_sign": {"agree": 24, "disagree": 0, "too_close_to_tell": 1}, "on_each_pair's_order": {"agree": 221, "disagree": 0, "too_close_to_tell": 79}, "mean_difference": -0.0032, "mean_absolute_difference_as_percent_of_the_mean_size": 7.0, "mean_absolute_difference_in_changes_between_members_as_percent_of_their_mean_size": 14.0}, "LAK against r²SCAN": {"on_each_member's_sign": {"agree": 21, "disagree": 0, "too_close_to_tell": 1}, "on_each_pair's_order": {"agree": 177, "disagree": 0, "too_close_to_tell": 54}, "mean_difference": 0.00132, "mean_absolute_difference_as_percent_of_the_mean_size": 4.4, "mean_absolute_difference_in_changes_between_members_as_percent_of_their_mean_size": 9.7}, "LDA against r²SCAN": {"on_each_member's_sign": {"agree": 3, "disagree": 0}, "on_each_pair's_order": {"agree": 0, "disagree": 0, "too_close_to_tell": 3}, "mean_difference": -0.0133, "mean_absolute_difference_as_percent_of_the_mean_size": 30.1, "mean_absolute_difference_in_changes_between_members_as_percent_of_their_mean_size": null}}}, {"quantity": "the added specific resistance at 3.1 guests per nm², in fΩ m²", "methods_and_checks": [{"for": ["Ag", "Al", "B", "C", "Cl", "Cu", "F", "H", "Mg", "Mo", "N", "O", "P", "Ru", "S", "Sc", "Si", "Sn", "Ta", "Ti", "W", "Zn"], "about": "Landauer transmission from plane-wave DFT, in r²SCAN, PBEsol and LAK (the meta-GGA of Lebeda, Aschebrock and Kümmel), across one flat, ordered boundary that r²SCAN relaxed from potentials' proposals. The resistance leaves out the perfect crystals' ballistic one. We found no usable measurement of what a known amount of an impurity adds to a boundary's resistance. On elemental metals' clean boundaries this method missed its lab check, as in earlier studies, since real polycrystals resisted up to several times as much. The guests are an ordered array, relaxed from the lowest site that a dilute search found."}, {"for": ["Co", "Mn", "Ni"], "about": "The resistance leaves out the perfect crystals' ballistic one. We found no usable measurement of what a known amount of an impurity adds to a boundary's resistance. On elemental metals' clean boundaries this method missed its lab check, as in earlier studies, since real polycrystals resisted up to several times as much. The guests are an ordered array, relaxed from the lowest site that a dilute search found."}], "members": [{"member": "Ag", "note": "The clean boundary has 0.309 fΩ m² in r²SCAN. In r²SCAN and PBEsol and LAK this cell or the clean one lacks the second, refined self-consistent run, so their difference is less sure. In the transmission's longer slab r²SCAN leaves a force of 0.11 eV/Å on a relaxed atom.", "r²SCAN": 0.102, "PBEsol": 0.095, "LAK": 0.106}, {"member": "Al", "note": "The clean boundary has 0.309 fΩ m² in r²SCAN. In r²SCAN and PBEsol and LAK this cell or the clean one lacks the second, refined self-consistent run, so their difference is less sure. In the transmission's longer slab r²SCAN leaves a force of 0.11 eV/Å on a relaxed atom.", "r²SCAN": 0.216, "PBEsol": 0.217, "LAK": 0.207}, {"member": "B", "note": "The clean boundary has 0.309 fΩ m² in r²SCAN. In r²SCAN and PBEsol and LAK this cell or the clean one lacks the second, refined self-consistent run, so their difference is less sure. In the transmission's longer slab r²SCAN leaves a force of 0.11 eV/Å on a relaxed atom.", "r²SCAN": 0.037, "PBEsol": 0.037, "LAK": 0.036}, {"member": "C", "note": "The clean boundary has 0.309 fΩ m² in r²SCAN. In the transmission's longer slab r²SCAN leaves a force of 0.11 eV/Å on a relaxed atom.", "r²SCAN": 0.067, "PBEsol": 0.067, "LAK": 0.066}, {"member": "Cl", "note": "The clean boundary has 0.309 fΩ m² in r²SCAN. In the transmission's longer slab r²SCAN leaves a force of 0.11 eV/Å on a relaxed atom.", "r²SCAN": 0.188, "PBEsol": 0.181, "LAK": 0.192}, {"member": "Co", "r²SCAN": 0.126, "PBEsol": 0.082, "LDA": 0.07}, {"member": "Cu", "note": "The clean boundary has 0.309 fΩ m² in r²SCAN. In r²SCAN and PBEsol and LAK this cell or the clean one lacks the second, refined self-consistent run, so their difference is less sure. In the transmission's longer slab r²SCAN leaves a force of 0.12 eV/Å on a relaxed atom.", "r²SCAN": 0.132, "PBEsol": 0.132, "LAK": 0.124}, {"member": "F", "note": "The clean boundary has 0.309 fΩ m² in r²SCAN. From its start at the searched site the grains slid by 1.2 Å, and neighbours' distances changed by up to 1.2 Å. So the boundary has changed its form, and the added resistance includes that. In the transmission's longer slab r²SCAN leaves a force of 0.12 eV/Å on a relaxed atom.", "r²SCAN": 0.176, "PBEsol": 0.165, "LAK": 0.182}, {"member": "H", "note": "The clean boundary has 0.309 fΩ m² in r²SCAN. In r²SCAN and PBEsol and LAK this cell or the clean one lacks the second, refined self-consistent run, so their difference is less sure. In the transmission's longer slab r²SCAN leaves a force of 0.11 eV/Å on a relaxed atom.", "r²SCAN": 0.002, "PBEsol": 0.0, "LAK": 0.003}, {"member": "Mg", "note": "The clean boundary has 0.309 fΩ m² in r²SCAN. In r²SCAN and PBEsol and LAK this cell or the clean one lacks the second, refined self-consistent run, so their difference is less sure. In the transmission's longer slab r²SCAN leaves a force of 0.11 eV/Å on a relaxed atom.", "r²SCAN": 0.156, "PBEsol": 0.15, "LAK": 0.158}, {"member": "Mn", "r²SCAN": 0.124, "PBEsol": 0.099, "LDA": 0.094}, {"member": "Mo", "note": "The clean boundary has 0.309 fΩ m² in r²SCAN. In r²SCAN and PBEsol and LAK this cell or the clean one lacks the second, refined self-consistent run, so their difference is less sure. In the transmission's longer slab r²SCAN leaves a force of 0.12 eV/Å on a relaxed atom.", "r²SCAN": 0.134, "PBEsol": 0.131, "LAK": 0.135}, {"member": "N", "note": "The clean boundary has 0.309 fΩ m² in r²SCAN. In the transmission's longer slab r²SCAN leaves a force of 0.11 eV/Å on a relaxed atom.", "r²SCAN": 0.089, "PBEsol": 0.088, "LAK": 0.089}, {"member": "Ni", "r²SCAN": 0.109, "PBEsol": 0.098, "LDA": 0.099}, {"member": "O", "note": "The clean boundary has 0.309 fΩ m² in r²SCAN. In r²SCAN and PBEsol and LAK this cell or the clean one lacks the second, refined self-consistent run, so their difference is less sure. In the transmission's longer slab r²SCAN leaves a force of 0.12 eV/Å on a relaxed atom.", "r²SCAN": 0.111, "PBEsol": 0.097, "LAK": 0.123}, {"member": "P", "note": "The clean boundary has 0.309 fΩ m² in r²SCAN. In r²SCAN and PBEsol and LAK this cell or the clean one lacks the second, refined self-consistent run, so their difference is less sure. In the transmission's longer slab r²SCAN leaves a force of 0.11 eV/Å on a relaxed atom.", "r²SCAN": 0.08, "PBEsol": 0.07, "LAK": 0.089}, {"member": "Ru", "note": "The clean boundary has 0.309 fΩ m² in r²SCAN. In r²SCAN and PBEsol and LAK this cell or the clean one lacks the second, refined self-consistent run, so their difference is less sure. In the transmission's longer slab r²SCAN leaves a force of 0.11 eV/Å on a relaxed atom.", "r²SCAN": 0.068, "PBEsol": 0.067, "LAK": 0.069}, {"member": "S", "note": "The clean boundary has 0.309 fΩ m² in r²SCAN. From its start at the searched site the grains slid by 0.1 Å, and neighbours' distances changed by up to 0.6 Å. So the boundary has changed its form, and the added resistance includes that. In r²SCAN and PBEsol and LAK this cell or the clean one lacks the second, refined self-consistent run, so their difference is less sure. In the transmission's longer slab r²SCAN leaves a force of 0.11 eV/Å on a relaxed atom.", "r²SCAN": 0.132, "PBEsol": 0.13, "LAK": 0.133}, {"member": "Sc", "note": "The clean boundary has 0.309 fΩ m² in r²SCAN. In r²SCAN and PBEsol and LAK this cell or the clean one lacks the second, refined self-consistent run, so their difference is less sure. In the transmission's longer slab r²SCAN leaves a force of 0.11 eV/Å on a relaxed atom.", "r²SCAN": 0.168, "PBEsol": 0.158, "LAK": 0.174}, {"member": "Si", "note": "The clean boundary has 0.309 fΩ m² in r²SCAN. From its start at the searched site the grains slid by 0.8 Å, and neighbours' distances changed by up to 0.8 Å. So the boundary has changed its form, and the added resistance includes that. In r²SCAN and PBEsol and LAK this cell or the clean one lacks the second, refined self-consistent run, so their difference is less sure. In the transmission's longer slab r²SCAN leaves a force of 0.12 eV/Å on a relaxed atom.", "r²SCAN": 0.228, "PBEsol": 0.228, "LAK": 0.226}, {"member": "Sn", "note": "The clean boundary has 0.309 fΩ m² in r²SCAN. In r²SCAN and PBEsol and LAK this cell or the clean one lacks the second, refined self-consistent run, so their difference is less sure. In the transmission's longer slab r²SCAN leaves a force of 0.11 eV/Å on a relaxed atom.", "r²SCAN": 0.16, "PBEsol": 0.152, "LAK": 0.166}, {"member": "Ta", "note": "The clean boundary has 0.309 fΩ m² in r²SCAN. In r²SCAN and PBEsol and LAK this cell or the clean one lacks the second, refined self-consistent run, so their difference is less sure. In the transmission's longer slab r²SCAN leaves a force of 0.12 eV/Å on a relaxed atom.", "r²SCAN": 0.169, "PBEsol": 0.166, "LAK": 0.17}, {"member": "Ti", "note": "The clean boundary has 0.309 fΩ m² in r²SCAN. In r²SCAN and PBEsol and LAK this cell or the clean one lacks the second, refined self-consistent run, so their difference is less sure. In the transmission's longer slab r²SCAN leaves a force of 0.12 eV/Å on a relaxed atom.", "r²SCAN": 0.167, "PBEsol": 0.166, "LAK": 0.166}, {"member": "W", "note": "The clean boundary has 0.309 fΩ m² in r²SCAN. In r²SCAN and PBEsol and LAK this cell or the clean one lacks the second, refined self-consistent run, so their difference is less sure. In the transmission's longer slab r²SCAN leaves a force of 0.12 eV/Å on a relaxed atom.", "r²SCAN": 0.156, "PBEsol": 0.153, "LAK": 0.157}, {"member": "Zn", "note": "The clean boundary has 0.309 fΩ m² in r²SCAN. In r²SCAN and PBEsol and LAK this cell or the clean one lacks the second, refined self-consistent run, so their difference is less sure. In the transmission's longer slab r²SCAN leaves a force of 0.12 eV/Å on a relaxed atom.", "r²SCAN": 0.198, "PBEsol": 0.198, "LAK": 0.191}], "agreement": {"margin": 0.0093, "PBEsol against r²SCAN": {"on_each_member's_sign": {"agree": 24, "disagree": 0, "too_close_to_tell": 1}, "on_each_pair's_order": {"agree": 261, "disagree": 3, "too_close_to_tell": 36}, "mean_difference": -0.00672, "mean_absolute_difference_as_percent_of_the_mean_size": 5.2, "mean_absolute_difference_in_changes_between_members_as_percent_of_their_mean_size": 14.3}, "LAK against r²SCAN": {"on_each_member's_sign": {"agree": 21, "disagree": 0, "too_close_to_tell": 1}, "on_each_pair's_order": {"agree": 208, "disagree": 0, "too_close_to_tell": 23}, "mean_difference": 0.00118, "mean_absolute_difference_as_percent_of_the_mean_size": 2.9, "mean_absolute_difference_in_changes_between_members_as_percent_of_their_mean_size": 8.4}, "LDA against r²SCAN": {"on_each_member's_sign": {"agree": 3, "disagree": 0}, "on_each_pair's_order": {"agree": 0, "disagree": 1, "too_close_to_tell": 2}, "mean_difference": -0.032, "mean_absolute_difference_as_percent_of_the_mean_size": 26.7, "mean_absolute_difference_in_changes_between_members_as_percent_of_their_mean_size": 270.6}}}, {"quantity": "the added specific resistance at 6.19 guests per nm², in fΩ m²", "methods_and_checks": [{"for": ["Ag", "Al", "B", "C", "Cl", "Cu", "F", "H", "Mg", "Mo", "N", "O", "P", "Ru", "S", "Sc", "Si", "Sn", "Ta", "Ti", "W", "Zn"], "about": "Landauer transmission from plane-wave DFT, in r²SCAN, PBEsol and LAK (the meta-GGA of Lebeda, Aschebrock and Kümmel), across one flat, ordered boundary that r²SCAN relaxed from potentials' proposals. The resistance leaves out the perfect crystals' ballistic one. We found no usable measurement of what a known amount of an impurity adds to a boundary's resistance. On elemental metals' clean boundaries this method missed its lab check, as in earlier studies, since real polycrystals resisted up to several times as much. The guests are an ordered array, relaxed from the lowest site that a dilute search found."}, {"for": ["Co", "Mn", "Ni"], "about": "The resistance leaves out the perfect crystals' ballistic one. We found no usable measurement of what a known amount of an impurity adds to a boundary's resistance. On elemental metals' clean boundaries this method missed its lab check, as in earlier studies, since real polycrystals resisted up to several times as much. The guests are an ordered array, relaxed from the lowest site that a dilute search found."}], "members": [{"member": "Ag", "note": "The clean boundary has 0.309 fΩ m² in r²SCAN. In r²SCAN and PBEsol and LAK this cell or the clean one lacks the second, refined self-consistent run, so their difference is less sure.", "r²SCAN": 0.243, "PBEsol": 0.229, "LAK": 0.254}, {"member": "Al", "note": "The clean boundary has 0.309 fΩ m² in r²SCAN. In r²SCAN and PBEsol and LAK this cell or the clean one lacks the second, refined self-consistent run, so their difference is less sure. In the transmission's longer slab r²SCAN leaves a force of 0.11 eV/Å on a relaxed atom.", "r²SCAN": 0.456, "PBEsol": 0.449, "LAK": 0.453}, {"member": "B", "note": "The clean boundary has 0.309 fΩ m² in r²SCAN. From its start at the searched site the grains slid by 0.1 Å, and neighbours' distances changed by up to 2.0 Å. So the boundary has changed its form, and the added resistance includes that. In r²SCAN and PBEsol and LAK this cell or the clean one lacks the second, refined self-consistent run, so their difference is less sure.", "r²SCAN": 0.071, "PBEsol": 0.062, "LAK": 0.078}, {"member": "C", "note": "The clean boundary has 0.309 fΩ m² in r²SCAN. In the transmission's longer slab r²SCAN leaves a force of 0.10 eV/Å on a relaxed atom.", "r²SCAN": 0.249, "PBEsol": 0.251, "LAK": 0.244}, {"member": "Cl", "note": "The clean boundary has 0.309 fΩ m² in r²SCAN. From its start at the searched site the grains slid by 0.3 Å, and neighbours' distances changed by up to 1.9 Å. So the boundary has changed its form, and the added resistance includes that. The guests push the grains 1.6 Å further apart, so they may have parted them, and no method here has dispersion. In the transmission's longer slab r²SCAN leaves a force of 0.11 eV/Å on a relaxed atom.", "r²SCAN": 1.58, "PBEsol": 1.31, "LAK": 1.89}, {"member": "Co", "r²SCAN": 0.266, "PBEsol": 0.167, "LDA": 0.14}, {"member": "Cu", "note": "The clean boundary has 0.309 fΩ m² in r²SCAN. In r²SCAN and PBEsol and LAK this cell or the clean one lacks the second, refined self-consistent run, so their difference is less sure. In the transmission's longer slab r²SCAN leaves a force of 0.11 eV/Å on a relaxed atom.", "r²SCAN": 0.256, "PBEsol": 0.255, "LAK": 0.246}, {"member": "F", "note": "The clean boundary has 0.309 fΩ m² in r²SCAN. From its start at the searched site the grains slid by 0.4 Å, and neighbours' distances changed by up to 0.6 Å. So the boundary has changed its form, and the added resistance includes that. In the transmission's longer slab r²SCAN leaves a force of 0.10 eV/Å on a relaxed atom.", "r²SCAN": 0.194, "PBEsol": 0.173, "LAK": 0.213}, {"member": "H", "note": "The clean boundary has 0.309 fΩ m² in r²SCAN. In r²SCAN and PBEsol and LAK this cell or the clean one lacks the second, refined self-consistent run, so their difference is less sure. In the transmission's longer slab r²SCAN leaves a force of 0.10 eV/Å on a relaxed atom.", "r²SCAN": 0.011, "PBEsol": 0.008, "LAK": 0.014}, {"member": "Mg", "note": "The clean boundary has 0.309 fΩ m² in r²SCAN. In r²SCAN and PBEsol and LAK this cell or the clean one lacks the second, refined self-consistent run, so their difference is less sure.", "r²SCAN": 0.284, "PBEsol": 0.273, "LAK": 0.295}, {"member": "Mn", "r²SCAN": 0.242, "PBEsol": 0.212, "LDA": 0.207}, {"member": "Mo", "note": "The clean boundary has 0.309 fΩ m² in r²SCAN. In r²SCAN and PBEsol and LAK this cell or the clean one lacks the second, refined self-consistent run, so their difference is less sure. In the transmission's longer slab r²SCAN leaves a force of 0.10 eV/Å on a relaxed atom.", "r²SCAN": 0.331, "PBEsol": 0.308, "LAK": 0.355}, {"member": "N", "note": "The clean boundary has 0.309 fΩ m² in r²SCAN. In the transmission's longer slab r²SCAN leaves a force of 0.10 eV/Å on a relaxed atom.", "r²SCAN": 0.314, "PBEsol": 0.319, "LAK": 0.306}, {"member": "Ni", "r²SCAN": 0.138, "PBEsol": 0.088, "LDA": 0.087}, {"member": "O", "note": "The clean boundary has 0.309 fΩ m² in r²SCAN. In r²SCAN and PBEsol and LAK this cell or the clean one lacks the second, refined self-consistent run, so their difference is less sure. In the transmission's longer slab r²SCAN leaves a force of 0.11 eV/Å on a relaxed atom.", "r²SCAN": 0.205, "PBEsol": 0.187, "LAK": 0.22}, {"member": "P", "note": "The clean boundary has 0.309 fΩ m² in r²SCAN. In r²SCAN and PBEsol and LAK this cell or the clean one lacks the second, refined self-consistent run, so their difference is less sure.", "r²SCAN": 0.209, "PBEsol": 0.201, "LAK": 0.21}, {"member": "Ru", "note": "The clean boundary has 0.309 fΩ m² in r²SCAN. In r²SCAN and PBEsol and LAK this cell or the clean one lacks the second, refined self-consistent run, so their difference is less sure. In the transmission's longer slab r²SCAN leaves a force of 0.11 eV/Å on a relaxed atom.", "r²SCAN": 0.126, "PBEsol": 0.125, "LAK": 0.128}, {"member": "S", "note": "The clean boundary has 0.309 fΩ m² in r²SCAN. From its start at the searched site the grains slid by 0.9 Å, and neighbours' distances changed by up to 1.5 Å. So the boundary has changed its form, and the added resistance includes that. In r²SCAN and PBEsol and LAK this cell or the clean one lacks the second, refined self-consistent run, so their difference is less sure. In the transmission's longer slab r²SCAN leaves a force of 0.11 eV/Å on a relaxed atom.", "r²SCAN": 0.544, "PBEsol": 0.528, "LAK": 0.559}, {"member": "Sc", "note": "The clean boundary has 0.309 fΩ m² in r²SCAN. In r²SCAN and PBEsol and LAK this cell or the clean one lacks the second, refined self-consistent run, so their difference is less sure. In the transmission's longer slab r²SCAN leaves a force of 0.10 eV/Å on a relaxed atom.", "r²SCAN": 0.357, "PBEsol": 0.332, "LAK": 0.382}, {"member": "Si", "note": "The clean boundary has 0.309 fΩ m² in r²SCAN. From its start at the searched site the grains slid by 0.8 Å, and neighbours' distances changed by up to 0.8 Å. So the boundary has changed its form, and the added resistance includes that. In r²SCAN and PBEsol and LAK this cell or the clean one lacks the second, refined self-consistent run, so their difference is less sure. In the transmission's longer slab r²SCAN leaves a force of 0.11 eV/Å on a relaxed atom.", "r²SCAN": 0.185, "PBEsol": 0.177, "LAK": 0.188}, {"member": "Sn", "note": "The clean boundary has 0.309 fΩ m² in r²SCAN. In r²SCAN and PBEsol and LAK this cell or the clean one lacks the second, refined self-consistent run, so their difference is less sure.", "r²SCAN": 0.322, "PBEsol": 0.305, "LAK": 0.336}, {"member": "Ta", "note": "The clean boundary has 0.309 fΩ m² in r²SCAN. In r²SCAN and PBEsol and LAK this cell or the clean one lacks the second, refined self-consistent run, so their difference is less sure. In the transmission's longer slab r²SCAN leaves a force of 0.12 eV/Å on a relaxed atom.", "r²SCAN": 0.517, "PBEsol": 0.487, "LAK": 0.556}, {"member": "Ti", "note": "The clean boundary has 0.309 fΩ m² in r²SCAN. In r²SCAN and PBEsol and LAK this cell or the clean one lacks the second, refined self-consistent run, so their difference is less sure. In the transmission's longer slab r²SCAN leaves a force of 0.12 eV/Å on a relaxed atom.", "r²SCAN": 0.509, "PBEsol": 0.486, "LAK": 0.534}, {"member": "W", "note": "The clean boundary has 0.309 fΩ m² in r²SCAN. In r²SCAN and PBEsol and LAK this cell or the clean one lacks the second, refined self-consistent run, so their difference is less sure. In the transmission's longer slab r²SCAN leaves a force of 0.12 eV/Å on a relaxed atom.", "r²SCAN": 0.468, "PBEsol": 0.447, "LAK": 0.502}, {"member": "Zn", "note": "The clean boundary has 0.309 fΩ m² in r²SCAN. In r²SCAN and PBEsol and LAK this cell or the clean one lacks the second, refined self-consistent run, so their difference is less sure. In the transmission's longer slab r²SCAN leaves a force of 0.11 eV/Å on a relaxed atom.", "r²SCAN": 0.401, "PBEsol": 0.396, "LAK": 0.397}], "agreement": {"margin": 0.0093, "PBEsol against r²SCAN": {"on_each_member's_sign": {"agree": 24, "disagree": 0, "too_close_to_tell": 1}, "on_each_pair's_order": {"agree": 280, "disagree": 9, "too_close_to_tell": 11}, "mean_difference": -0.0281, "mean_absolute_difference_as_percent_of_the_mean_size": 8.5, "mean_absolute_difference_in_changes_between_members_as_percent_of_their_mean_size": 15.2}, "LAK against r²SCAN": {"on_each_member's_sign": {"agree": 22, "disagree": 0}, "on_each_pair's_order": {"agree": 220, "disagree": 0, "too_close_to_tell": 11}, "mean_difference": 0.024, "mean_absolute_difference_as_percent_of_the_mean_size": 7.5, "mean_absolute_difference_in_changes_between_members_as_percent_of_their_mean_size": 15.3}, "LDA against r²SCAN": {"on_each_member's_sign": {"agree": 3, "disagree": 0}, "on_each_pair's_order": {"agree": 2, "disagree": 1}, "mean_difference": -0.0707, "mean_absolute_difference_as_percent_of_the_mean_size": 32.8, "mean_absolute_difference_in_changes_between_members_as_percent_of_their_mean_size": 71.1}}}]}